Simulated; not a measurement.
{"formula": "Na2Te2O5", "space_group": "C2/c", "property": "point defect", "of": {"defect": "Te vacancy", "site": ["Te", "8f", 0.06, 0.4954, 0.1779]}, "method": {"name": "r²SCAN supercell at one k-point, searched from several starting structures in PBEsol, corrected for its size, and set against HSE06's band edges", "program": "VASP 6.6.1, with our DFT code for the band edges and the permittivity, and pydefect 0.10.1 for the correction", "known_error": "This sort of defect wasn't checked systematically, but donors' levels deeper than 0.1 eV were 0.4 eV from measured ones on average, and anion vacancies' 0.6 eV, and localised holes were up to 0.8 eV too deep; formation energies were 0.5 eV off for Schottky and Frenkel pairs, nearly all in halides, and a like calculation of neutral oxygen vacancies was 0.8 eV off."}, "notes": ["At a charge of −2 or above, the vacancy's holes can bond the anions around it in many ways. So further starting structures brought those anions together, or moved one towards the empty site. The most promising new structures, if any, were also relaxed in r²SCAN, and count where it finds them clearly lower. A still lower one isn't ruled out.", "The remaining notes are on the crystal's structure and ground state.", "The gap in r²SCAN is typically 20 to 30% too narrow, by our tests."], "caution": "Some of these results are doubtful; see the notes after them.", "values": {"host_band_gap_eV": 4.09, "stable_charges": null, "transition_levels": [{"charges": "+1/0", "above_valence_band_eV": null, "below_conduction_band_eV": null}, {"charges": "0/-2", "above_valence_band_eV": null, "below_conduction_band_eV": null}, {"charges": "-2/-3", "above_valence_band_eV": null, "below_conduction_band_eV": null}, {"charges": "-3/-4", "above_valence_band_eV": 3.42, "below_conduction_band_eV": 0.67, "kind": "hole localised at the defect"}], "formation_energy_with_fermi_level_at_valence_band_top_eV": {"+1": 2.46, "0": null, "-2": 5.43, "-3": 8.52, "-4": 11.94}, "formation_energy_with_fermi_level_in_mid_gap_eV": 1.34, "growth_for_these_energies": {"favours_the_defect": "most", "chemical_potentials_from_elements_at_0_K_eV": {"Te": -0.97}, "in_equilibrium_with": ["solid Na₂TeO₃ from the Materials Project", "solid NaTeO₃ (structure by analogy)"]}, "opposite_growth": {"chemical_potentials_from_elements_at_0_K_eV": {"Te": 0.0}, "in_equilibrium_with": ["elemental Te"], "adds_to_formation_energy_eV": 0.97}, "unpaired_electrons": {"+1": 1, "0": 0, "-2": 0, "-3": 1, "-4": 0}}, "structure": {"cell": {"a": 23.513, "b": 4.894, "c": 9.741, "beta": 102.63}, "sites": [["Na", "8f", 0.0511, 0.0174, 0.4111], ["Na", "8f", 0.1709, 0.0068, 0.706], ["Te", "8f", 0.06, 0.4954, 0.1779], ["Te", "8f", 0.1896, 0.4114, 0.4537], ["O", "8f", 0.046, 0.47, 0.861], ["O", "8f", 0.0523, 0.1194, 0.1549], ["O", "8f", 0.1459, 0.4958, 0.248], ["O", "8f", 0.1475, 0.0989, 0.4621], ["O", "8f", 0.2469, 0.252, 0.3654]], "relaxed_in": "r²SCAN", "starting_structure": "a measured one from the Crystallography Open Database"}, "ground_state": {"method": "r²SCAN", "program": "our DFT code", "energy_above_hull_meV_per_atom": 0, "magnetic_order": "none"}, "notes_on_the_results": {"notes": ["Charges from +2 to −4 were calculated, in a supercell of 72 atoms whose images lie 9.8 Å apart. There, at one mean-value k-point, away from Γ, VASP relaxed 38 defect structures with PBEsol, and then, with r²SCAN, the best at each charge that the defect held. A relaxation stops, often at its first step in the second functional, once it is predicted to gain under 4 meV more in the first or 8 meV in the second, and that gain is counted. One that runs out of steps may have up to 50 meV left. The size correction (after Kumagai and Oba) uses a static permittivity of 6 to 40 by axis. Of two sites it is on the one that is lowest at a charge of −4, by 0.14 eV in PBEsol. Its other charges were started only there, and on another site its levels may differ.", "Aligned by the mean electrostatic potential, HSE06's valence-band top lies 0.48 eV below r²SCAN's, and its conduction-band bottom 0.26 eV above r²SCAN's, whose gap is 3.35 eV with the supercell's settings. These values leave out spin–orbit coupling, which narrows the ground state's gap by 0.04 eV. Unless it is said below, a deep level stays put while those edges move, so its depth changes by that edge's shift.", "The level (−2/−3) isn't settled, since if the localised hole comes out too deep, it comes out too near the valence band. The crossing (−2/−4) doesn't depend on that, and lies 3.25 eV above the valence-band top. At the level (−3/−4) the hole is localised on a pair of O that were 4.01 Å apart. Its energy is taken from the orbital that it empties, in the distorted cell with that orbital filled, since r²SCAN would spread it out, and moves with the valence-band top from r²SCAN to HSE06. In our tests holes that spread this far over their neighbours came out 0.2 to 0.3 eV too deep in a cell of the usual size.", "At a charge of −4, one O atom nearby moves 1.0 Å away from the site, and then has 1 Te at 2.00 Å and 4 Na at 2.29 to 2.41 Å, while one other O atom moves 0.7 Å away from the site. At a charge of −2, one O atom nearby moves 1.2 Å away from the site, and then has 1 Te at 1.88 Å and 4 Na at 2.38 to 2.46 Å, while 2 other O atoms move 1.0 to 1.1 Å. At a charge of +1, with one unpaired electron and 98% of the atoms' spin on two O, one O atom nearby moves 1.2 Å away from the site, and then has 1 Te at 1.82 Å and 2 Na at 2.31 to 2.49 Å, while 2 other O atoms move 0.7 to 0.9 Å, and two O have formed a bond of 1.34 Å. At a charge of −3 the defect has the localised hole. It is shared by two O, which close from 4.01 to 3.89 Å and hold 29% of its orbital each.", "The following capture's numbers are only for information, and aren't settled, since the energy of one of its two charges isn't. At a charge of +1 the defect can capture an electron from the conduction-band bottom, which frees 2.66 eV. The atoms then move, by 4.8 amu^½ Å in mass-weighted distance, and give 1.65 eV to phonons, so the emission peaks at 1.01 eV. Of that relaxation, 0.37 eV is the correction for the cell's size, mostly for the ions' polarisation beyond it. The motion and its forces are only those within the cell. By the forces that set off that motion, the phonons' mean energy is 66 meV, and so the Huang–Rhys factor is 25. That makes the band 0.78 eV wide at half its height in the cold, and 0.84 eV at 300 K. The two states' parabolas cross 0.15 eV up, which is the classical barrier to capture without light. Any error in HSE06's gap passes into these energies. This capture is at the level (+1/0), 1.43 eV above the valence-band top and 2.66 eV below the conduction-band bottom. That isn't among the levels above, since the state at a charge of 0 misses being stable by 0.44 eV where it comes nearest. In that state, one O atom nearby moves 1.2 Å away from the site, and then has 1 Te at 1.83 Å and 2 Na at 2.32 to 2.46 Å, while one other O atom moves 0.9 Å, and two O have formed a bond of 1.51 Å.", "These further numbers aren't settled. A state at a charge of −1 isn't counted, since this method can't put a further, loosely held hole on the same footing as the trapped first one. If it is counted, then by r²SCAN's own states, at +2, +1, 0, −1, −2, −3 and −4, without the trapped one, the metastable (−1/−2) lies 0.94 eV above the valence-band top, and (+1/−2) lies 0.99 eV above the valence-band top.", "The closed shell at a charge of 0 came out unstable beside a stable open one, from whose structure it wasn't started. So a lower form or spin of it may have been missed, and its energy and levels aren't settled. With the Fermi level at the conduction-band bottom, Na on Te's site and a distant vacancy of Na together cost 0.8 eV less, so there this vacancy may turn into such a pair. By this method a hole also traps itself in the perfect crystal, by 0.44 eV, so no more than the rest of its depth binds it to the defect. A charge of −1 may be stable too, since there is only a bound on its energy.", "These numbers aren't settled, and are only for information. The charges that came out stable are +1, −2, −3 and −4. With the Fermi level at the valence-band top, the formation energy came out at 3.88 eV at a charge of 0. Counted from the valence-band top, the runs put the level (+1/−2) at 0.99 eV and the level (−2/−3) at 3.09 eV.", "O₂ is taken as no richer than at 1000 K and 1 bar, and all else is at 0 K. With the Fermi level less than 1.37 eV below the conduction-band bottom its energy is below zero, so it would form until it had pushed the Fermi level back.", "The size correction reaches 3.3 eV, so the energy at a charge of −4 is less sure. By this method, the last electron at a charge of −4 is bound hardly more deeply, if at all, than one that traps itself in the perfect crystal, which gains 0.99 eV with its self-interaction avoided. So it may belong or pass to the host, and that charge may not be stable. The charge −3 is stable by only 0.17 eV, which is within this method's error, so it may not be stable at all. Only the nearest neighbours are listed, so longer bonds may be left out. HSE06 often makes so wide a gap too narrow, by a few tenths of an eV or, in the widest, by over 2 eV, so levels may lie further from one edge or both than is given, and one just inside the true gap may be missed. The edges' error also passes into the formation energies of charged states, and of those with a shallow or localised carrier."]}, "run_times": {"this_property": ["Our DFT code, r²SCAN single point (36 atoms, 25 k-points): 34 s on 4 vCPUs (Intel Xeon Platinum 8259CL).", "Our DFT code, HSE06 single point with band energies (36 atoms, 10 k-points, bands at 4 k-points): 4.7 min on 16 vCPUs (Intel Xeon).", "Our DFT code, r²SCAN single point with band energies (36 atoms, 36 k-points, bands at 4 k-points): 36 s on 4 vCPUs (Intel Xeon 6975P-C).", "Our DFT code, r²SCAN DFPT Γ-point phonons, permittivity and Born charges with their ground state (36 atoms, 25 k-points, further k-points of its own for the field's response): 8 s on one H100 GPU.", "pydefect, finite-size charge corrections, 44 runs: 2 to 5 s each on 4 vCPUs, summing to 1.8 min.", "Its runs, timed or not, include those on the perfect crystal, and any on an element, but not those behind its hull of competing phases."]}}